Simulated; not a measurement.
{"formula": "Ac", "space_group": "Fm-3m", "property": "plasma frequency and Fermi velocity", "method": {"name": "r²SCAN", "program": "The DFT code and BoltzTraP2 26.3.1", "known_error": "In our tests on 28 metals, its plasma frequencies missed the measured ones by 13% in the median and were mostly too high, most of all in the magnets Fe and FeSn, at 1.7 and 2.6 times the measured."}, "notes": ["BoltzTraP2 interpolated the bands from 145 irreducible k-points. The sums over the Fermi surface are at 300 K, without spin–orbit coupling. The plasma frequency is Drude's, unscreened. All electrons are taken to have one mean free path λ, which isn't calculated. Correlations that make electrons heavier are left out.", "The remaining notes are on the crystal's structure and ground state.", "A real form can lie above another if it is made at high pressure or temperature. DFT can also misrank two forms, as r²SCAN puts rutile above anatase, and hcp Co above bcc."], "caution": "The crystal's structure or ground state is in some doubt; see the notes after the results.", "structure": {"cell": {"a": 5.698}, "sites": [["Ac", "4a", 0, 0, 0]], "relaxed_in": "r²SCAN", "starting_structure": "a calculated one from the Materials Project"}, "values": {"plasma_frequency_eV": 4.63, "rms_fermi_velocity_1e5_m_per_s": 4.43, "resistivity_times_mean_free_path_1e-16_ohm_m2": 10.9}, "ground_state": {"method": "r²SCAN", "program": "dft", "energy_above_hull_meV_per_atom": 18, "magnetic_order": "none"}, "notes_on_the_results": {"notes": ["On their own k-mesh, these sums have 1.94 states per eV and atom at the Fermi level.", "The remaining notes are on the crystal's structure and ground state.", "The crystal lies 18 meV per atom above another structure of this formula, one from the Materials Project in space group P6_3/mmc."]}, "run_times": {"this_property": ["r²SCAN single point with band energies, 3 runs (1 atom, 1,024 k-points): from 2 s (bands at 72 k-points) to 6 s (bands at 320 k-points) on 4 vCPUs (AMD EPYC), summing to 12 s.", "BoltzTraP2, band interpolation and Boltzmann transport, 2 runs (1 atom, 3 bands): 7 s (72 irreducible k-points) and 7 s (145 irreducible k-points) on 4 vCPUs (Intel Xeon).", "Together these used 1.7 vCPU-minutes."]}}